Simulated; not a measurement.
{"property": "charge levels of a point defect", "host": "zinc-blende GaP", "formula": "GaP", "space_group": "F-43m", "defect": "O on a site of P", "symbol": "O_P", "method": "The defects' values and the gaps are calculated by DFT, and not measured. The main ones are the hybrid HSE06's, with r²SCAN's beside them where those were obtained. The program is the DFT code, a plane-wave PAW code, at 420 eV, with one mean-value k-point in each supercell. In every functional the cell is held at r²SCAN's lattice, and the host's sites and the distances between them are r²SCAN's. At each charge r²SCAN relaxed many starts in the small cell (sites, bonds made or broken, spins and random moves), and the best of those in the main cell. HSE06 then relaxed the best few at the charges that might be stable, with further starts where a carrier might settle on one atom. In the main cell the lowest states' energies add r²SCAN's change from that k-point to a 2×2×2 mesh. Charged cells have Kumagai and Oba's correction (Phys. Rev. B 89, 195205), by our own code, with the static permittivity. Band edges are the perfect crystal's in the same functional, a hybrid's from a coarse mesh plus r²SCAN's change to a fine one, and they aren't shifted to the measured gap. As a check of the size, r²SCAN's lowest structures were relaxed again in the large cell. There is no spin–orbit coupling, dispersion term or vibrational energy. Each run's spin is collinear and fixed. Open shells with no net spin were tried only on dangling bonds in a covalent crystal, or where some moments had turned over by themselves. Holes on separate anions were mostly tried only with parallel spins, so their net spin is undecided.", "known_error": "Against 60 measured levels of pairs, most of them in Si and none a deep one in an oxide, this method's HSE06 missed by 0.09 eV on average and by at most 0.42, so close levels or spins may be in the wrong order, and 14 of the 60 came out metastable or at or beyond a band's edge. Against 18 measured binding energies HSE06 missed by 0.21 eV on average and by at most 0.74, nearly always binding too strongly. Other functionals' values weren't checked against measurements. Levels in wide-gap oxides and nitrides are probably less sure, since they move with the share of exact exchange. The large cell moved about 95% of r²SCAN's levels and bindings by 0.09 eV or less, though it tends to move a layered host's further. Searching 61 defects again, with three times the random moves, found a lower state in HSE06 for 5 of them, by 0.2 to 0.5 eV, and at 7 of 183 stable charges.", "definitions": "Each charge has the lowest sites, shape and spin that were found for it, so a level may join states on unlike sites. Levels are thermodynamic. Stable charges, structures and unlabelled values are HSE06's. A level at or just beyond an edge is of a localised state, and may lie inside the real gap, above all where HSE06's is too narrow. Another functional's values are for the same charges, from its own valence band, and may lie outside its own gap. They're left out where no such state was obtained in it, or its lowest isn't counted. A state isn't counted if a carrier has over 30% of its weight spread on the far half of the atoms, so shallow, hydrogen-like levels are missing, and such a donor or acceptor shows as charged across the gap. Nor is one in which the host breaks down at an extreme charge, by joining its anions with more holes than the parts bring or by further atoms leaving their sites, though most that have a milder charge's shape do count, as do most pairs with v_O at +2. Such states weren't searched in full. A state's energy is its cell's less the perfect cell's, with its electrons exchanged at the valence band's top and no reservoir for its atoms. Its nearest atoms are in Å from its middle. An atom's moment is the spin in its share of the cell, which can be a neighbour's dangling bond's. A small v is a vacancy.", "notes_with_values_in_HSE06_unless_they_name_another_method": [], "band_gap_eV": {"HSE06": 2.24, "r2SCAN": 1.84}, "stable_charges_in_HSE06": [1, 0, -1], "charge_transition_levels": [{"transition": "(+1/0)", "above_valence_band_eV": {"HSE06": 1.38, "r2SCAN": 1.05, "r2SCAN_in_the_large_cell": 1.05}, "below_conduction_band_in_HSE06_eV": 0.85}, {"transition": "(0/-1)", "above_valence_band_eV": {"HSE06": 1.48, "r2SCAN": 1.21, "r2SCAN_in_the_large_cell": 1.2}, "below_conduction_band_in_HSE06_eV": 0.76}], "states": [{"method": "HSE06, with r²SCAN's change to the finer mesh in its energy", "charge": 1, "stable_for_fermi_levels_eV": [0.0, 1.38], "net_spin_μB": 0, "structure": "One O lies 0.41 Å from a 4-fold site of P, with 3 Ga at 2.01 Å.", "energy_eV": {"HSE06": 190.129}, "of_which_Kumagai_Oba_correction_eV": 0.073, "nearest_atoms": ["O 0.00 0.00 0.00", "Ga 1.38 -1.04 1.04", "Ga -1.04 -1.04 -1.38", "Ga -1.04 1.38 1.04", "Ga 1.84 1.84 -1.84"], "next_state_found": {"method": "HSE06, with r²SCAN's change to the finer mesh in its energy", "higher_by_eV": {"HSE06": 0.09}, "net_spin_μB": 0, "structure": "One O lies on a 4-fold site of P, with 4 Ga at 2.16 to 2.19 Å."}}, {"method": "HSE06, with r²SCAN's change to the finer mesh in its energy", "charge": 0, "stable_for_fermi_levels_eV": [1.38, 1.48], "net_spin_μB": 1, "structure": "One O lies 0.55 Å from a 4-fold site of P, with 3 Ga at 1.99 Å. Its largest moments, in μB, are 0.39 on Ga and 0.10 on O.", "energy_eV": {"HSE06": 191.514}, "of_which_Kumagai_Oba_correction_eV": 0, "nearest_atoms": ["O 0.00 0.00 0.00", "Ga 0.96 -0.96 1.46", "Ga 0.95 1.46 -0.96", "Ga -1.46 -0.96 -0.96", "Ga -1.68 1.68 1.68"], "next_state_found": {"method": "HSE06, with r²SCAN's change to the finer mesh in its energy", "higher_by_eV": {"HSE06": 0.07}, "net_spin_μB": 1, "structure": "One O lies on a 4-fold site of P, with 4 Ga at 2.12 to 2.15 Å. Its largest moments, in μB, are 0.11 on Ga, 0.10 on O, 0.10 on Ga and 0.10 on Ga."}}, {"method": "HSE06, with r²SCAN's change to the finer mesh in its energy", "charge": -1, "stable_for_fermi_levels_eV": [1.48, 2.24], "net_spin_μB": 0, "structure": "One O lies 0.81 Å from a 4-fold site of P, with 3 Ga at 1.91 to 2.08 Å. Of the host's other atoms, these have drawn together: Ga–Ga from 3.85 to 2.66 Å.", "energy_eV": {"HSE06": 192.99}, "of_which_Kumagai_Oba_correction_eV": 0.131, "nearest_atoms": ["O 0.00 0.00 0.00", "Ga -1.44 -0.75 -1.00", "Ga 1.00 -0.74 1.44", "Ga 0.50 1.96 -0.50", "Ga -1.37 2.24 1.37", "P -0.24 -2.08 -2.49", "P 2.49 -2.08 0.24", "P 2.27 0.79 -2.27"], "next_state_found": {"method": "HSE06, with r²SCAN's change to the finer mesh in its energy", "higher_by_eV": {"HSE06": 0.15}, "net_spin_μB": 0, "structure": "One O lies 0.87 Å from a 4-fold site of P, with 3 Ga at 1.96 Å."}}], "search": {"charges_tried": [-3, -2, -1, 0, 1, 2, 3], "r2SCAN_relaxations_in_the_small_cell": 418, "r2SCAN_relaxations_in_the_main_cell": 40, "HSE06_relaxations": 12}, "host_crystal": {"lattice": "relaxed in r²SCAN", "primitive_cell_Å": ["2.7255 -2.7255 0.0000", "-2.7255 0.0000 -2.7255", "2.7255 2.7255 0.0000"], "atoms_Å": ["Ga 0.0000 0.0000 0.0000", "P 1.3628 -1.3628 -1.3627"], "static_permittivity_in_r2SCAN_xx_yy_zz": [11.4, 11.4, 11.4], "supercells": {"small": {"atoms": 64, "nearest_image_Å": 10.9}, "main": {"atoms": 216, "nearest_image_Å": 16.4, "matrix": [[-3, -6, -3], [-3, 0, 3], [-3, 0, -3]], "k_point": [0.23, -0.23, -0.25]}, "large": {"atoms": 512, "nearest_image_Å": 21.8}}}, "run_times": ["search of many r²SCAN relaxations, four at a time, in the small cell, 7 runs (64 atoms): 777 to 1,811 s each on 16 vCPUs (AMD EPYC).", "r²SCAN relaxation, in the main cell, 41 runs: 4 to 12 s each on one H100.", "HSE06 band edges, in the primitive cell (2 atoms): 6 s on 32 vCPUs (AMD EPYC).", "r²SCAN band edges, in the primitive cell, 2 runs (2 atoms): 5 to 24 s each on 32 vCPUs (AMD EPYC).", "HSE06 relaxation, in the main cell, 13 runs: 10 to 32 s each on one H100.", "r²SCAN single point, in the main cell on 2×2×2 k-points, 20 runs: 7 to 13 s each on one H100.", "r²SCAN single point, in the main cell, 7 runs: 4 to 6 s each on one H100.", "r²SCAN relaxation, in the large cell, 5 runs: 11 to 34 s each on one H100."]}